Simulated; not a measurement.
{"formula": "Sr2OTe", "space_group": "P4/nmm", "property": "effective masses", "method": {"name": "r²SCAN+rVV10 without spin–orbit coupling or phonons, as the bare bands' conductivity masses, averaged over each edge's carriers at 300 K", "program": "The DFT code and BoltzTraP2 26.3.1", "known_error": "In our tests against HSE06 with spin–orbit coupling, r²SCAN's mean masses were 8% off for the electrons of 12 semiconductors and 13% off for the holes of nine, which were mostly too light."}, "notes": ["A carrier's mass is the harmonic mean over directions.", "The distance to the next band is the least at one k-point, among the states within 0.1 eV of the edge.", "Spin–orbit coupling on its heavy atoms can change the masses markedly.", "The remaining notes are on the crystal's structure and ground state.", "The gap in r²SCAN+rVV10 is typically 20 to 30% too narrow, by our tests.", "With spin–orbit coupling a gap in r²SCAN+rVV10 is usually too narrow, so it needn't be nearer the real one than the gap without."], "values": {"electron_mass_mₑ": 0.37, "electron_masses_by_direction_mₑ": {"in the ab plane": 0.27, "along c": 1.1}, "electron_density_of_states_mass_mₑ": 0.43, "effective_density_of_conduction_states_at_300_K_per_cm3": 7e+18, "conduction_bottom_at": "Γ", "distance_to_the_next_conduction_band_eV": 0.78, "hole_mass_mₑ": 0.84, "hole_masses_by_direction_mₑ": {"in the ab plane": 4.7, "along c": 0.32}, "hole_density_of_states_mass_mₑ": 2.4, "effective_density_of_valence_states_at_300_K_per_cm3": 9.5e+19, "valence_top_at": "Γ", "distance_to_the_next_valence_band_eV": 0.04}, "structure": {"origin_choice": 2, "cell": {"a": 4.76, "c": 9.461}, "sites": [["Sr", "2a", 0.75, 0.25, 0], ["Sr", "2c", 0.25, 0.25, 0.3312], ["O", "2c", 0.25, 0.25, 0.0826], ["Te", "2c", 0.25, 0.25, 0.6928]], "relaxed_in": "r²SCAN+rVV10", "starting_structure": "a calculated one, made by putting other elements into a structure from the Materials Project or the Crystallography Open Database and relaxing it with the learned potential PET-OMat"}, "ground_state": {"method": "r²SCAN+rVV10", "program": "dft", "energy_above_hull_meV_per_atom": 1, "magnetic_order": "none"}, "run_times": {"this_property": ["r²SCAN+rVV10 single point with band energies (8 atoms, 75 k-points, bands at 32 k-points): 9 s on 4 vCPUs (AMD EPYC).", "r²SCAN+rVV10 single point with band energies, 5 runs (8 atoms, 75 k-points): from 7 s (bands at 135 k-points) to 10 s (bands at 320 k-points) on 16 vCPUs (AMD EPYC), summing to 46 s.", "BoltzTraP2, band interpolation and Boltzmann transport (8 atoms, 6 bands, 648 irreducible k-points): 12 s on 4 vCPUs (Intel Xeon).", "Together these used 14 vCPU-minutes."]}}